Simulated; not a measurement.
{"formula": "La3AlS6", "space_group": "Cmc2_1", "property": "spin–orbit splittings at the band edges", "method": {"name": "r²SCAN with spin–orbit coupling", "program": "dft", "known_error": "In our tests on 11 semiconductors with no atom heavier than tellurium, r²SCAN's split-off energies were typically 5% under the measured ones (in Carrier and Wei, arXiv:cond-mat/0403409), while its gaps are usually too narrow, and its spin splittings have had only one test against measurement (Sakano et al., arXiv:1205.3005)."}, "notes": ["The bands, and so the gap, were made self-consistent with spin–orbit coupling, with no atom moved.", "Coordinates of k are in the reciprocal axes of the conventional cell.", "The remaining notes are on the crystal's structure and ground state.", "The gap in r²SCAN+rVV10 is typically 20 to 30% too narrow, by our tests."], "structure": {"cell": {"a": 11.137, "b": 13.865, "c": 6.699}, "sites": [["La", "4a", 0, 0.1043, 0], ["La", "8b", 0.1857, 0.3983, 0.07], ["Al", "4a", 0, 0.3037, 0.6166], ["S", "4a", 0, 0.2841, 0.2827], ["S", "4a", 0, 0.4567, 0.744], ["S", "8b", 0.1596, 0.2391, 0.7747], ["S", "8b", 0.1606, 0.0219, 0.2862]], "relaxed_in": "r²SCAN+rVV10", "starting_structure": "a calculated one from the Open Quantum Materials Database"}, "values": {"r²SCAN_gap_without_the_coupling_eV": 2.55, "r²SCAN_gap_with_the_coupling_eV": 2.54, "valence_top_at": "zone-boundary point k = (0, 1, 0)", "conduction_bottom_at": "zone-boundary point k = (0, 1, 0)", "valence_spin_splitting_meV": 0, "valence_spin_splitting_coefficient_α_eV_Å": "under 0.05", "conduction_spin_splitting_meV": 0, "conduction_spin_splitting_coefficient_α_eV_Å": "under 0.05"}, "ground_state": {"method": "r²SCAN+rVV10", "program": "dft", "energy_above_hull_meV_per_atom": 18, "magnetic_order": "none"}, "notes_on_the_results": {"notes": ["Without the coupling, neither edge is a threefold level that lies clear of the other bands, so no split-off energy is given.", "Spins at the valence edge: the band's two branches lie within 1 meV of each other. Near the zone-boundary point k = (0, 1, 0) they have no splitting that is linear in k, or one with a coefficient under 0.05 eV Å. The fit gives about 0.036, which is too small to be resolved here.", "Spins at the conduction edge: the band's two branches lie within 1 meV of each other. Near the zone-boundary point k = (0, 1, 0) they have no splitting that is linear in k, or one with a coefficient under 0.05 eV Å. The fit gives about 0.027, which is too small to be resolved here."]}, "run_times": {"this_property": ["r²SCAN single point (20 atoms, 16 k-points): 13 s on 4 vCPUs (AMD EPYC).", "r²SCAN single point (20 atoms, 90 k-points): 18 s on 16 vCPUs (AMD EPYC).", "r²SCAN single point with band energies, 2 runs (20 atoms, 16 k-points): 15 s (bands at 26 k-points) and 20 s (bands at 47 k-points) on 16 vCPUs (AMD EPYC).", "r²SCAN+SOC single point with band energies (20 atoms, 16 k-points, with a search for the band edges over many further k-points): 2.1 min on 16 vCPUs (AMD EPYC).", "Together these used 49 vCPU-minutes."]}}